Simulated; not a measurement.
{"formula": "Se2S", "space_group": "P2_1", "property": "Seebeck coefficient against doping and temperature", "of": {"carriers": "holes"}, "method": {"name": "Boltzmann equation at a constant relaxation time, on HSE06's bands with spin–orbit coupling, as our own script fitted them to its levels and r²SCAN's", "program": "The DFT code and BoltzTraP2 26.3.1", "known_error": "In our only tests with gaps over 1 eV in r²SCAN, on three oxides and TiCoSb, whose gaps reach 2.2 eV, it fell short of all 14 measured coefficients, typically by a third. Our checks add no k-points between the lines that a note describes, so a value can occasionally be off by several times what they show, above all where many bands cross near an edge, as in a supercell."}, "notes": ["Each mass is that of one parabolic band with as many holes and the same conductivity or Seebeck coefficient.", "The values without an axis are for grains of all orientations side by side. In so low a symmetry the axes are the conductivity's principal ones, which are found anew at each doping and temperature.", "While one sign of carrier conducts, the coefficient depends on how the relaxation time changes with energy, and not on its length. The second set of values has scattering in proportion to the density of states, which in doped crystals missed measurements by more, nearly always falling short, and sometimes had the wrong sign.", "Doping only moves the Fermi level in the static crystal's bands, which is crude at 10²¹ per cm³. Phonon drag and polarons are left out, and whether the crystal can be so doped or so heated isn't calculated.", "The remaining notes are on the crystal's structure and ground state.", "The gap in r²SCAN+rVV10 is typically 20 to 30% too narrow, by our tests."], "caution": "The crystal's structure or ground state is in some doubt; see the notes after the results.", "structure": {"cell": {"a": 4.089, "b": 8.247, "c": 4.764, "beta": 89.32}, "sites": [["Se", "2a", -0.0172, 0, 0.4269], ["Se", "2a", 0.3748, 0.6044, 0.2187], ["S", "2a", -0.0367, 0.197, 0.1092]], "relaxed_in": "r²SCAN+rVV10", "starting_structure": "a calculated one from the Alexandria database"}, "values": {"net_doping_per_cm3": [1e+18, 1e+19, 1e+20, 1e+21], "seebeck_coefficient_microvolt_per_K": {"300 K": [494, 299, 128, 54], "600 K": [602, 405, 220, 101], "900 K": [678, 480, 290, 141]}, "seebeck_coefficient_with_scattering_by_density_of_states_microvolt_per_K": {"300 K": [439, 246, 83, 14], "600 K": [530, 332, 147, 32], "900 K": [587, 390, 199, 55]}, "seebeck_coefficient_by_axis_microvolt_per_K": {"best conducting": {"300 K": [495, 300, 126, 63], "600 K": [605, 408, 225, 116], "900 K": [692, 494, 305, 159]}, "second": {"300 K": [496, 301, 132, 43], "600 K": [600, 403, 216, 80], "900 K": [663, 465, 272, 110]}, "third": {"300 K": [490, 295, 126, 49], "600 K": [597, 400, 215, 97], "900 K": [672, 475, 284, 139]}}, "conductivity_over_relaxation_time_1e18_per_ohm_m_s": {"300 K": [0.029, 0.28, 2.7, 23], "600 K": [0.027, 0.26, 2.6, 23], "900 K": [0.024, 0.24, 2.4, 21]}, "conductivity_over_relaxation_time_by_axis_1e18_per_ohm_m_s": {"best conducting": {"300 K": [0.037, 0.37, 3.6, 32], "600 K": [0.035, 0.35, 3.4, 33], "900 K": [0.034, 0.33, 3.3, 32]}, "second": {"300 K": [0.027, 0.26, 2.6, 21], "600 K": [0.025, 0.25, 2.4, 19], "900 K": [0.022, 0.22, 2.2, 17]}, "third": {"300 K": [0.022, 0.22, 2.0, 16], "600 K": [0.02, 0.2, 1.9, 15], "900 K": [0.018, 0.18, 1.7, 15]}}, "undoped_seebeck_coefficient_microvolt_per_K": {"900 K": null}, "undoped_seebeck_coefficient_with_scattering_by_density_of_states_microvolt_per_K": {"900 K": 354}, "undoped_seebeck_coefficient_by_axis_microvolt_per_K": {"best conducting": {"900 K": -378}, "second": {"900 K": null}, "third": {"900 K": 374}}, "undoped_conductivity_over_relaxation_time_1e18_per_ohm_m_s": {"900 K": 1.9e-05}, "undoped_conductivity_over_relaxation_time_by_axis_1e18_per_ohm_m_s": {"best conducting": {"900 K": 3.2e-05}, "second": {"900 K": 1.5e-05}, "third": {"900 K": 9.9e-06}}, "undoped_carriers_of_each_sign_per_cm3": {"900 K": 360000000000000.0}, "fermi_level_below_the_valence_band_top_eV": {"300 K": [-0.08, -0.02, 0.07, 0.28], "600 K": [-0.22, -0.1, 0.03, 0.26], "900 K": [-0.4, -0.22, -0.03, 0.23]}, "conductivity_mass_in_electron_masses": {"300 K": [0.99, 0.99, 1.0, 1.2], "600 K": [1.1, 1.1, 1.1, 1.3], "900 K": [1.2, 1.2, 1.2, 1.3]}, "seebeck_mass_in_electron_masses": {"300 K": [1.0, 1.0, 1.1, 1.8], "600 K": [1.2, 1.2, 1.2, 1.8], "900 K": [1.4, 1.4, 1.5, 1.9]}, "highest_power_factor_over_relaxation_time_1e10_W_per_m_K2_s": {"300 K": 6.6, "600 K": 23, "900 K": 43}, "doping_at_that_power_factor_per_cm3": {"300 K": 1e+21, "600 K": 1e+21, "900 K": 1e+21}, "seebeck_coefficient_at_that_power_factor_microvolt_per_K": {"300 K": 54, "600 K": 101, "900 K": 141}, "with_a_coefficient_of_at_least_100_microvolt_per_K": {"highest_power_factor_over_relaxation_time_1e10_W_per_m_K2_s": {"300 K": null}, "doping_at_that_power_factor_per_cm3": {"300 K": null}, "seebeck_coefficient_at_that_power_factor_microvolt_per_K": {"300 K": null}}, "gap_of_these_bands_eV": 2.08}, "ground_state": {"method": "r²SCAN+rVV10", "program": "dft", "energy_above_hull_meV_per_atom": 41, "magnetic_order": "none"}, "notes_on_the_results": {"notes": ["The bands are r²SCAN's, corrected by a fit to HSE06's own levels at 59 k-points. Near the edges the fit misses a point that is left out of it by about 5 meV, on average.", "The bands have a gap of 2.08 eV, against a gap of 1.53 eV in r²SCAN with spin–orbit coupling.", "Within 0.3 eV of their top, the valence bands have maxima at a point near k = (0.48, 0, −0.38) (2 valleys, in one spin–orbit branch) and at the zone-boundary point k = (0.5, 0, 0.5) (one valley, 0.25 eV lower). Here k is in the reciprocal axes of the conventional cell. Valleys with a barrier of under 15 meV between them count as one. Where the coupling parts the spins, a valley that is named for a point may lie beside it. Where two bands cross, the interpolation can make the crossing look like a valley.", "The sums count the calculated bands' states within 1.2 eV of the band edges, with BoltzTraP2's limit on the Fermi function's argument (fd._FD_XMAX) set to 60. For the second set, our script finds the mean squared velocity at each energy in bins of 0.005 meV, on up to eight randomly shifted k-meshes.", "BoltzTraP2 interpolated the bands from 1,338 k-points that symmetry leaves distinct, and misses further points near the edges by about 2 meV. The crystal's lattice planes lie up to 8.2 Å apart, so each k-point near a band edge was put on a line of 12 across the zone, at right angles to those planes. As a check, the sums were repeated with lines of half as many, and with a Fourier series that is smoother from one line to the next, each time with other random shifts. That changes the given tables of Seebeck coefficients and conductivities by 5% or less, with a coefficient's size taken as at least 86 μV/K and at most 500. Any that it changes by over 5%, or doesn't give, is null, as is an axis's coefficient wherever its conductivity is. So is any mass or power factor that rests on one, or itself changes by over 10%, or whose best doping isn't settled.", "The undoped values hang on the gap, and the coefficient above all on the assumption that electrons and holes have the same relaxation time. At 900 K they hold only for a perfect crystal, since a real one's defects can outnumber so few carriers. At 300 and 600 K so few carriers cross the gap that they aren't given.", "The highest power factor is sought among the dopings of 10¹⁷ to 10²¹ per cm³ that give the coefficient the carriers' own sign, and leave the Fermi level within 0.5 eV of the gap. At 300, 600 and 900 K it is still rising at one of those limits. At 300 K its coefficient is under 100 μV/K in size, so the carriers' own conduction of heat would leave a poor thermoelectric.", "The remaining notes are on the crystal's structure and ground state.", "Another structure of this formula, one built by analogy with a form of TeSe₂, in space group C2, lies 6 meV per atom below the crystal."]}, "run_times": {"this_property": ["r²SCAN single point, 2 runs (6 atoms): 9 s (60 k-points) and 19 s (240 k-points) on 4 vCPUs (AMD EPYC).", "r²SCAN single point with band energies, 3 runs (6 atoms, 60 k-points): from 11 s (bands at 15 k-points) to 23 s (bands at 126 k-points) on 4 vCPUs (AMD EPYC), summing to 46 s.", "r²SCAN+SOC single point with band energies, 7 runs (6 atoms, 60 k-points): from 10 s (bands at 27 k-points) to 26 s (bands at 148 k-points) on 16 vCPUs (AMD EPYC), summing to 2.1 min.", "r²SCAN+SOC single point with band energies (6 atoms, 60 k-points, bands at 14 k-points): 22 s on 4 vCPUs (AMD EPYC).", "Gaussian-process model of a hybrid's correction to the bands, 3 runs: 5 to 6 s each on 4 vCPUs (AMD EPYC), summing to 17 s.", "HSE06+SOC single point with band energies, 2 runs (6 atoms, 32 k-points, light settings): 73 s (bands at 19 k-points) and 1.8 min (bands at 24 k-points) on 16 vCPUs (AMD EPYC).", "r²SCAN+SOC single point with band energies, 5 runs (6 atoms, 60 k-points): from 47 s (bands at 148 k-points) to 54 s (bands at 149 k-points) on 16 vCPUs (Intel Xeon), summing to 4.2 min.", "BoltzTraP2, band interpolation and Boltzmann transport, 3 runs (6 atoms, 16 bands): from 41 s (968 irreducible k-points) to 45 s (1,338 irreducible k-points) on 4 vCPUs (AMD EPYC), summing to 2.2 min.", "BoltzTraP2, band interpolation and search for valleys (6 atoms, 16 bands, 602 irreducible k-points): 10 s on 4 vCPUs (AMD EPYC).", "Together these used 2.7 vCPU-hours."]}}